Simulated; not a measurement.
{"title": "Ti dissolved in ScAl", "series": ["Guests in ScAl, on the Al site", "Guests in ScAl, on the Sc site", "Ti in intermetallic compounds, on a host atom's site"], "method": "Plane-wave PAW DFT in our DFT code, in a neutral periodic cell of the ideal crystal, of fixed size, at 0 K, with no zero-point energy or spin–orbit coupling. The learned potential PET-OMat-S 1.0 proposed starting structures, and gives none of the values. r²SCAN relaxed them with quicker settings: a 2×2×2 k-mesh, a smearing of 0.2 eV, coarser grids, larger cores for a host's late metals, and plane waves that fade out around 390 eV. r²SCAN's energies are single points at those structures, on a 5×5×5 mesh (interpolated from a coarser one) with that cutoff at 390 eV and a search for lower electronic and magnetic states, and are extrapolated from a smearing of 0.1 eV to none. PBEsol, RPBE and optB86b-vdW gave single points on the coarse mesh, with spin only where r²SCAN has moments and with those structures stretched to each one's own lattice, and take r²SCAN's correction for the mesh.", "definitions": "A solution energy is that of putting one guest atom in the crystal, and is positive where that costs energy. The guest comes from hexagonal close-packed Ti. A removed host atom goes to a reservoir at either of two limits. Each is where the host meets that pure element (hexagonal close-packed Sc; face-centred cubic Al) or, if that comes first, where the other element's vacancies cost nothing. Each method has its own limits, which are named as in r²SCAN. These are outer bounds, which ignore antisites, the host's other compounds and any that the guest would form. A relaxation volume is by how much the defect would swell a free crystal, from the cell's pressure. The strain energy is roughly what that swelling would take off the solution energy, and hasn't been taken off. A route's highest saddle includes the making of any vacancy, and so is its activation energy in equilibrium, along its easiest direction. Routes and sites that aren't listed aren't compared, and may be lower.", "known_errors": "These solution energies haven't been checked against measurements. In compounds, activation energies were on average 51% off the measured ones, and 9 of 10 were too high. That misses our mark for the values. In tests, a final mesh 1.6 times as dense moved 9 solution energies by 0.03 eV on average (0.9% of their size, and 0.06 eV at most). Cells of twice the size moved 15 solution energies by 0.05 eV on average (1.4% of their size, and 0.19 eV at most). VASP in our DFT code's place moved 9 solution energies by 0.01 eV on average (0.3% of their size, and 0.03 eV at most).", "doubts": ["Some of these results are doubtful; see the notes after them."], "host": {"name": "ScAl", "structure": "CsCl type", "space_group": "Pm-3m (221)", "r²SCAN lattice constants, Å": [3.371, 3.371, 3.371], "r²SCAN bulk modulus, GPa": 81, "supercell": "108 sites, at least 14.3 Å from their images", "formation energy, eV per atom": {"r²SCAN": -0.49, "PBEsol": -0.47, "RPBE": -0.43, "optB86b-vdW": -0.48}, "r²SCAN mean Bader charges, e": {"Sc": 1.28, "Al": -1.28}, "r²SCAN chemical potentials, in eV from the pure elements'": {"Sc-rich": {"Sc": 0.0, "Al": -0.98}, "Al-rich": {"Sc": -0.98, "Al": 0.0}}}, "sites": {"on the Sc site": {"solution energy, eV": {"against pure Sc": {"r²SCAN": 0.59, "PBEsol": 0.58, "RPBE": 0.54, "optB86b-vdW": 0.61}, "Sc-rich": {"r²SCAN": 0.59, "PBEsol": 0.58, "RPBE": 0.54, "optB86b-vdW": 0.61}, "Al-rich": {"r²SCAN": -0.4, "PBEsol": -0.36, "RPBE": -0.32, "optB86b-vdW": -0.34}}, "agreement": "r²SCAN, PBEsol, RPBE and optB86b-vdW put its value against pure Sc from 0.54 to 0.61 eV, a spread of 12% of r²SCAN's value.", "in r²SCAN": {"guest's nearest atoms' distances, Å": {"Al": [2.84, 2.84, 2.84, 2.84, 2.84, 2.84, 2.84, 2.84], "Sc": [3.37, 3.37, 3.37, 3.37, 3.37, 3.37]}, "guest's Bader charge, e": 0.79, "guest's Bader volume, Å³": 14.4, "guest's moment, μB": 0.0, "relaxation volume, Å³": -7.0, "those distances in the perfect crystal, Å": {"Al": [2.92, 2.92, 2.92, 2.92, 2.92, 2.92, 2.92, 2.92], "Sc": [3.37, 3.37, 3.37, 3.37, 3.37, 3.37]}, "guest's distance from the site, Å": 0.0, "largest move of a host atom, Å": 0.08, "strain energy of the fixed cell, eV": 0.01, "atoms around the guest (x y z from it, Å)": "Al -1.64 -1.64 -1.64; Al -1.64 1.64 -1.64; Al -1.64 -1.64 1.64; Al 1.64 -1.64 1.64; Al -1.64 1.64 1.64; Al 1.64 -1.64 -1.64; Al 1.64 1.64 1.64; Al 1.64 1.64 -1.64; Sc 3.37 0.00 0.00; Sc 0.00 -3.37 0.00; Sc -3.37 0.00 0.00; Sc 0.00 3.37 0.00; Sc 0.00 0.00 3.37; Sc 0.00 0.00 -3.37"}}, "on the Al site": {"solution energy, eV": {"against pure Al": {"r²SCAN": 0.25, "PBEsol": 0.62, "RPBE": 0.39, "optB86b-vdW": 0.58}, "Sc-rich": {"r²SCAN": -0.73, "PBEsol": -0.31, "RPBE": -0.48, "optB86b-vdW": -0.38}, "Al-rich": {"r²SCAN": 0.25, "PBEsol": 0.62, "RPBE": 0.39, "optB86b-vdW": 0.58}}, "agreement": "r²SCAN, PBEsol, RPBE and optB86b-vdW put its value against pure Al from 0.25 to 0.62 eV, a spread of 148% of r²SCAN's value.", "in r²SCAN": {"guest's nearest atoms' distances, Å": {"Sc": [2.95, 2.95, 2.95, 2.95, 2.95, 2.95, 2.95, 2.95], "Al": [3.28, 3.28, 3.28, 3.28, 3.28, 3.28]}, "guest's Bader charge, e": 0.16, "guest's Bader volume, Å³": 18.0, "guest's moment, μB": 1.69, "relaxation volume, Å³": 5.6, "those distances in the perfect crystal, Å": {"Sc": [2.92, 2.92, 2.92, 2.92, 2.92, 2.92, 2.92, 2.92], "Al": [3.37, 3.37, 3.37, 3.37, 3.37, 3.37]}, "guest's distance from the site, Å": 0.0, "largest move of a host atom, Å": 0.09, "strain energy of the fixed cell, eV": 0.0, "atoms around the guest (x y z from it, Å)": "Sc -1.70 -1.70 1.70; Sc 1.70 -1.70 1.70; Sc -1.70 -1.70 -1.70; Sc -1.70 1.70 1.70; Sc 1.70 -1.70 -1.70; Sc -1.70 1.70 -1.70; Sc 1.70 1.70 1.70; Sc 1.70 1.70 -1.70; Al 0.00 -3.28 0.00; Al -3.28 0.00 0.00; Al 3.28 0.00 0.00; Al 0.00 0.00 3.28; Al 0.00 3.28 0.00; Al 0.00 0.00 -3.28"}}}, "compared": {"Sc-rich": {"lowest of these sites": {"r²SCAN": "Al site", "PBEsol": "Al site", "RPBE": "Al site", "optB86b-vdW": "Al site"}, "each route's highest saddle over the guest on its lowest site, eV": {"by Sc vacancies": {"r²SCAN": 4.18, "PBEsol": 3.88, "RPBE": 3.46, "optB86b-vdW": 3.69}, "by Al vacancies": {"PBEsol": 3.41, "RPBE": 3.02, "optB86b-vdW": 3.22}}, "lowest of these routes": {"r²SCAN": "by Al vacancies", "PBEsol": "by Al vacancies", "RPBE": "by Al vacancies", "optB86b-vdW": "by Al vacancies"}}, "Al-rich": {"lowest of these sites": {"r²SCAN": "Sc site", "PBEsol": "Sc site", "RPBE": "Sc site", "optB86b-vdW": "Sc site"}, "each route's highest saddle over the guest on its lowest site, eV": {"by Sc vacancies": {"r²SCAN": 1.88, "PBEsol": 2.06, "RPBE": 1.58, "optB86b-vdW": 1.75}, "by Al vacancies": {"PBEsol": 5.33, "RPBE": 4.59, "optB86b-vdW": 5.09}}, "lowest of these routes": {"r²SCAN": "by Sc vacancies", "PBEsol": "by Sc vacancies", "RPBE": "by Sc vacancies", "optB86b-vdW": "by Sc vacancies"}}}, "notes_on_the_results": {"doubts": ["The route by Sc vacancies has doubts, which its own record lists.", "The route by Al vacancies has doubts, which its own record lists."]}, "run_times": ["r²SCAN relaxation of the perfect supercell, in our DFT code (108 atoms): 83 s on 16 vCPUs (AMD EPYC).", "r²SCAN single points at the full cutoff, on the fine mesh with a search for lower electronic states, and on the coarse mesh, in our DFT code, 3 runs (108 atoms): 26 to 34 s each on one H100.", "single points in PBEsol, RPBE, optB86b-vdW, in our DFT code, 3 runs (108 atoms): 13 to 26 s each on one H100.", "relaxations of a reference crystal or molecule in each functional, in our DFT code, 8 runs (1 to 2 atoms): 5 to 22 s each on 8 vCPUs (AMD EPYC, Intel Xeon).", "a search for single sites' forms with the learned potential PET-OMat-S 1.0, which only proposes structures, 2 runs (108 atoms): 35 to 37 s each on 4 vCPUs (AMD EPYC).", "r²SCAN relaxations of one site, in our DFT code, 2 runs (108 atoms): 273 to 286 s each on 8 vCPUs (AMD EPYC 9755)."]}